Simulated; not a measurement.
{"formula": "Y2ScSi2", "space_group": "Immm", "property": "magnetic ground state among collinear orders", "method": {"name": "r²SCAN", "program": "dft", "known_error": "On metals with no moment on V to Ni or in an f shell in our tests, it told rightly whether a magnet has a net moment or is an antiferromagnet in 4 of 7, gave moments to 7 of 18 that have no magnetic order, and made weak magnets' moments several times too large. Its competing phases and elements may have used any of our builds. Put on one zero, their energies agreed within 0.13 meV per atom in nine of ten, but about one magnetic run in fifty ended in another state."}, "notes": ["The moments are spins alone, and a site's is that within a sphere whose radius is about 0.4 of its atom's shortest bond.", "r²SCAN can give a metal moments that are too large, or that the real one lacks, and can choose the wrong order."], "caution": "Some of these results are doubtful; see the notes after them.", "values": {"magnetic_order": "antiferromagnetic", "kind_of_order_is_decided_in_this_method": true, "net_moment_μB_per_formula_unit": 0.0, "site_moments_μB": {"Y": [0.13, -0.13], "Sc": [0.28, -0.28]}, "list_of_orders": [{"order": "the ground state's order (spins opposed in none of the Sc–Sc pairs at 4.19 Å, half at 5.78 Å and all at 6.00 Å)", "energy_meV_per_magnetic_atom": -53}, {"order": "parallel spins", "energy_meV_per_magnetic_atom": 0}, {"order": "spins opposed in all of the Sc–Sc pairs at 4.19 Å, half at 5.78 Å and none at 6.00 Å", "energy_meV_per_magnetic_atom": 10.0}, {"order": "spins opposed in all of the Sc–Sc pairs at 4.19 Å, half at 5.78 Å and all at 6.00 Å", "energy_meV_per_magnetic_atom": 15.1}]}, "structure": {"cell": {"a": 4.19, "b": 6.004, "c": 8.935}, "sites": [["Y", "4i", 0, 0, 0.2967], ["Sc", "2b", 0, 0.5, 0.5], ["Si", "4g", 0, 0.2932, 0]], "relaxed_in": "r²SCAN", "starting_structure": "a calculated one from the Alexandria database"}, "ground_state": {"method": "r²SCAN", "program": "dft", "energy_above_hull_meV_per_atom": 47}, "notes_on_the_results": {"notes": ["By their coarse meshes of k-points, the list's energies can be several meV off.", "The crystal lies 47 meV per atom above another structure of this formula, one built by analogy with a form of Sm₂ScSi₂, in space group P4/mbm.", "Spins are parallel out to 4.19 Å, and opposed in half of the Sc–Sc pairs at 5.78 Å and in all at 6.00 Å. The spins form alternating (011) layers, 5.0 Å apart.", "This is the lowest state found from six collinear starts. The list's distances and energies, per Sc, are from rougher runs with fewer k-points, on the structure relaxed from parallel spins. With the two compared states relaxed and with the full k-points, this state lies 54 meV per Sc below parallel spins. The list leaves out the state without moments, which lies at +37."]}}